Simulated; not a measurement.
{"formula": "KErSnI6", "space_group": "P312", "property": "Bader charges", "method": {"name": "r²SCAN+rVV10, with Bader's analysis of the density", "program": "our DFT code", "known_error": "In our tests on ten compounds of lanthanides with 4f in the core, our DFT code's charge on the lanthanide was 0.03 to 0.08 e higher than VASP's, and no other element's differed by more."}, "notes": ["A Bader charge is not an oxidation state: in a salt it's usually smaller, and in an alloy it also counts how the atoms share the space.", "Our own script averages the atoms' charges, and gives any maximum of the density on a bond between two like atoms of a non-metal or metalloid to those atoms.", "The values leave out spin–orbit coupling.", "The remaining notes are on the crystal's structure and ground state.", "Er is calculated as trivalent, with its 4f electrons held in the core, so their moment and levels are left out. Its PAW file is pslibrary's, regenerated with an added f projector that was set by agreement with VASP.", "The gap in r²SCAN+rVV10 is usually too narrow, but the 4f levels that are left out, above all Pr's and Tb's, can really lie inside a wide gap, and make the real one narrower still.", "With spin–orbit coupling a gap in r²SCAN+rVV10 is usually too narrow, so it needn't be nearer the real one than the gap without.", "The ground state's values with spin–orbit coupling are our DFT code's without it, plus the changes that VASP finds in r²SCAN, since our DFT code can't add it with our PAW files that hold 4f electrons in the core."], "caution": "The crystal's structure or ground state is in some doubt; see the notes after the results.", "structure": {"cell": {"a": 7.91, "c": 7.309}, "sites": [["K", "1a", 0, 0, 0], ["Er", "1d", "1/3", "2/3", 0.5], ["Sn", "1f", "2/3", "1/3", 0.5], ["I", "6l", 0.0155, 0.3712, 0.2598]], "relaxed_in": "r²SCAN+rVV10", "starting_structure": "a calculated one from the Alexandria database"}, "values": {"mean_charges_e": {"K": 0.84, "Er": 1.91, "Sn": 1.01, "I": -0.63}, "mean_basin_volumes_Å3": {"K": 22.9, "Er": 16.4, "Sn": 24.9, "I": 53.9}}, "ground_state": {"method": "r²SCAN+rVV10", "program": "our DFT code", "energy_above_hull_meV_per_atom": 19, "magnetic_order_without_4f_moments": "none"}, "notes_on_the_results": {"notes": ["The basins leave out 2% of the cell, where the density is under 0.001 electrons per bohr³.", "The remaining notes are on the crystal's structure and ground state.", "The ground state's band edges weren't searched for again with spin–orbit coupling, so its gap with that may be too wide."]}, "run_times": {"this_property": ["Our DFT code, r²SCAN+rVV10 single point with Bader charges (9 atoms, 5×5×5 k-mesh): 46 s on 4 vCPUs (Intel Xeon)."]}}